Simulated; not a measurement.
{"conductor": "CoSi (B20)", "space_group": "P2_13 (198)", "shape": "a free-standing (100) film with both faces ending in Co and Si that, as cut, lies 0.87 Å above the next layer, of Co and Si", "atoms_in_the_bare_cut's_repeat": "Co10Si10", "cover_on_the_upper_face": "H", "nominal_thickness_nm_at_r²SCAN's_lattice": 1.1, "series": ["The (100) films of CoSi (B20) with both faces ending in Co and Si that, as cut, lies 0.87 Å above the next layer, of Co and Si, with H on the upper face", "Covers on the 1.10 nm (100) film of CoSi (B20) with both faces ending in Co and Si that, as cut, lies 0.87 Å above the next layer, of Co and Si"], "about": "The ballistic conductance counts the channels that are open along the current, with the atoms at rest. It's the most that this perfect periodic structure could pass, with ideal contacts, and isn't a resistivity: a real line conducts far less once it's longer than a mean free path, and roughness can scatter its surface's states most.", "method": "Plane-wave PAW DFT in VASP, in r²SCAN, PBEsol and RPBE, at 450 eV, with the datasets H, Si and Co, about 13 Å of vacuum and no dipole correction. The structure is r²SCAN's, and in PBEsol and RPBE it's scaled evenly to that method's own bulk volume, without being relaxed again. The self-consistent run, which gives the work function, has a Gaussian smearing of 0.06 eV, and k-points that span 60 Å or more. In its fixed potential we took the bands and their slopes at 392 k-points in r²SCAN. Our own script then continued each level linearly across its cell of that mesh, found the chemical potential at 300 K, and averaged the number of open channels over the electrons' energies. The bulk's values are calculated likewise, along the same direction. The nominal thickness is that of a layer that holds the conductor's atoms at the bulk's mean volume for an atom. The adsorption energy is over the bare film and half of a molecule of H2, at 0 K and with no zero-point energy, so a negative one binds. 1 fΩ m² is 10⁻¹⁵ Ω m², and one quantum is 77.5 µS.", "structure_found_by": "It's a flat cut through the crystal. It keeps r²SCAN's bulk lattice along its plane, in the shortest repeat. PBEsol relaxed all its atoms, both as cut and from a shaken start with no symmetry. The shaken one ended no lower, to within 7 meV, so r²SCAN then relaxed the other. Longer repeats and other packings weren't searched, so it needn't be the lowest form, and a real film might reconstruct or break up. One H atom in each repeat was then set on the upper face at 6 places in turn, and the whole film was shaken and relaxed in PBEsol. Those ended up to 0.32 eV apart, and r²SCAN relaxed the lowest, in any symmetry that it nearly had and that cost it no energy. It did the same for the next that was over 0.02 eV higher, and this is the lower of the two. Other coverages, other orders and starts beneath the face weren't tried. The cover has one atom in each repeat of the bare film, or 5.2 per nm². It's perfectly ordered, so it changes the bands but scatters nothing. Its atoms lie 4.4 Å apart, in rows that are 4.4 Å apart and run at 0° to [010] and 90° to [001]. r²SCAN's relaxation has 0.1 eV of smearing, and k-points that span 40 Å or more. With those it also tried a start with parallel moments and one with mixed signs. The cell is 0.215 eV lower with moments, so it was relaxed again with them, and the other methods start from those. Each method's final run also started from larger moments, whose state is taken, with no further relaxation, if it's over 3 meV lower. Another magnetic order may be lower still. The bare film, with which it's compared, is magnetic.", "tests": "Our sums gave free electrons' exact conductance within 1% in one, two and three dimensions, but they can miscount at a node or a small gap, usually upwards, unless the mesh there is very fine. Several metals' bulk conductances are within about 1% of those that a second code, our DFT code, gave by another method, and CoSi's and CuAl2's within 3%. A finer mesh moved most tested bulks' by at most about 1%. In seven films, of Cu, Ru, Mo, NiAl, MoP, CoSi and NbAs, a cutoff of 600 eV, 5 Å more vacuum, denser k-points or a finer mesh for the bands moved r²SCAN's conductance by at most 1.1%, its excess energy by 0.4% and its work function by 0.03 eV (0.7%). ", "lab_check": "The conductance hasn't been checked against measurements. The work functions missed our check, on 24 clean faces of ten elements, in films of 1.5 nm or more, against Derry, Kern and Worth's recommended values (as arXiv:1902.07811 quotes them). On average r²SCAN's were 0.28 eV (5.9%) off, PBEsol's 0.20 eV (4.2%) and RPBE's 0.41 eV (8.7%), mostly too low, where our mark was 5%. Their changes between faces were 38 to 43% off, against a mark of 35%, though about 89% had the right sign.", "doubts": ["Some of these results are doubtful; see the notes after them."], "results": {"r²SCAN": {"ballistic_conductance_along": {"[010]": {"in_quanta_of_2e2_over_h_per_nm_of_width": 3.0, "per_area_of_the_cross_section_per_fOhm_m2": 0.212, "the_bulk's_per_fOhm_m2": 0.0657, "over_the_bulk's": 3.23, "over_the_bare_film's": 0.837, "quanta_with_the_chemical_potential_shifted_by_eV": {"-0.2": 3.8, "-0.1": 3.18, "+0.1": 3.23, "+0.2": 3.51}, "percent_in_the_up_spin": 72, "conductivity_over_the_bulk's_if_all_states_had_one_lifetime": 4.43}, "[001]": {"in_quanta_of_2e2_over_h_per_nm_of_width": 2.02, "per_area_of_the_cross_section_per_fOhm_m2": 0.143, "the_bulk's_per_fOhm_m2": 0.0657, "over_the_bulk's": 2.18, "over_the_bare_film's": 0.87, "quanta_with_the_chemical_potential_shifted_by_eV": {"-0.2": 3.02, "-0.1": 2.12, "+0.1": 2.41, "+0.2": 2.88}, "percent_in_the_up_spin": 73, "conductivity_over_the_bulk's_if_all_states_had_one_lifetime": 2.88}}, "density_of_states_at_the_chemical_potential_per_eV_and_atom_of_the_conductor": 0.244, "the_bulk's_density_of_states": 0.141, "mean_of_the_two_faces'_work_functions_eV": 4.48, "adsorption_energy_eV_per_atom": -0.34, "moments_in_the_atoms'_spheres_muB": {"least": -0.3, "most": 1.15, "sum": 3.44}}, "PBEsol": {"lengths_scaled_by": 1.0007, "ballistic_conductance_along": {"[010]": {"in_quanta_of_2e2_over_h_per_nm_of_width": 4.42, "per_area_of_the_cross_section_per_fOhm_m2": 0.312, "the_bulk's_per_fOhm_m2": 0.0757, "over_the_bulk's": 4.13, "over_the_bare_film's": 0.88, "quanta_with_the_chemical_potential_shifted_by_eV": {"-0.2": 4.03, "-0.1": 3.46, "+0.1": 4.01, "+0.2": 3.74}, "percent_in_the_up_spin": 47, "conductivity_over_the_bulk's_if_all_states_had_one_lifetime": 3.1}, "[001]": {"in_quanta_of_2e2_over_h_per_nm_of_width": 3.63, "per_area_of_the_cross_section_per_fOhm_m2": 0.257, "the_bulk's_per_fOhm_m2": 0.0757, "over_the_bulk's": 3.39, "over_the_bare_film's": 0.761, "quanta_with_the_chemical_potential_shifted_by_eV": {"-0.2": 3.81, "-0.1": 2.82, "+0.1": 3.46, "+0.2": 2.91}, "percent_in_the_up_spin": 40, "conductivity_over_the_bulk's_if_all_states_had_one_lifetime": 2.34}}, "density_of_states_at_the_chemical_potential_per_eV_and_atom_of_the_conductor": 0.688, "the_bulk's_density_of_states": 0.159, "mean_of_the_two_faces'_work_functions_eV": 4.69, "adsorption_energy_eV_per_atom": -0.29, "moments_in_the_atoms'_spheres_muB": {"least": -0.04, "most": 0.5, "sum": 0.42}}, "RPBE": {"lengths_scaled_by": 1.0161, "ballistic_conductance_along": {"[010]": {"in_quanta_of_2e2_over_h_per_nm_of_width": 4.16, "per_area_of_the_cross_section_per_fOhm_m2": 0.289, "the_bulk's_per_fOhm_m2": 0.0754, "over_the_bulk's": 3.84, "over_the_bare_film's": 0.997, "quanta_with_the_chemical_potential_shifted_by_eV": {"-0.2": 3.94, "-0.1": 3.73, "+0.1": 4.08, "+0.2": 3.79}, "percent_in_the_up_spin": 57, "conductivity_over_the_bulk's_if_all_states_had_one_lifetime": 3.26}, "[001]": {"in_quanta_of_2e2_over_h_per_nm_of_width": 3.42, "per_area_of_the_cross_section_per_fOhm_m2": 0.238, "the_bulk's_per_fOhm_m2": 0.0754, "over_the_bulk's": 3.16, "over_the_bare_film's": 0.857, "quanta_with_the_chemical_potential_shifted_by_eV": {"-0.2": 3.3, "-0.1": 2.92, "+0.1": 3.58, "+0.2": 3.29}, "percent_in_the_up_spin": 53, "conductivity_over_the_bulk's_if_all_states_had_one_lifetime": 2.38}}, "density_of_states_at_the_chemical_potential_per_eV_and_atom_of_the_conductor": 0.681, "the_bulk's_density_of_states": 0.172, "mean_of_the_two_faces'_work_functions_eV": 4.46, "adsorption_energy_eV_per_atom": -0.06, "moments_in_the_atoms'_spheres_muB": {"least": -0.04, "most": 0.79, "sum": 1.44}}, "PBEsol+SOC": {"no_result": "It's magnetic in PBEsol, and we added spin–orbit coupling only where there are no moments."}}, "agreement_on_the_conductance_per_area": {"[010]": {"range_across_methods_as_percent_of_their_mean": 37, "it_is": "above the bulk's in every method"}, "[001]": {"range_across_methods_as_percent_of_their_mean": 54, "it_is": "above the bulk's in every method"}}, "inside_the_film": {"about": "In r²SCAN. The shares of the conductance along [010] weigh each state by its projections on the atoms' spheres, which favour d orbitals.", "layers": 20, "spacings_of_the_top_layers_in_the_bulk_and_here_A": [[0.047, 0.045], [0.821, 0.705], [0.047, 0.193]], "the_cover": {"atoms_per_nm2": 5.2, "height_over_the_conductor's_highest_atom_A": 1.12, "bonds_within_1.25_times_its_shortest_A": {"Si": [1.66], "Co": [1.67]}, "percent_of_the_conductance": 0.2}, "percent_of_the_conductance_by_layer_from_the_top": [["Co", 5.3], ["Si", 0.7], ["Si", 1.5], ["Co", 8.9], ["Co", 6.2], ["Si", 0.3], ["Si", 0.5], ["Co", 7.8], ["Co", 9.4], ["Si", 0.5], ["Si", 0.5], ["Co", 7.5], ["Co", 7.8], ["Si", 0.8], ["Si", 0.7], ["Co", 7.8], ["Co", 17.9], ["Si", 2.4], ["Si", 2.0], ["Co", 11.3]]}, "structure_in_r²SCAN": {"repeat_A": [[4.3833, 0.0, 0.0], [0.0, 4.3833, 0.0]], "currents'_directions": {"[010]": [1.0, 0.0, 0.0], "[001]": [0.0, 1.0, 0.0]}, "atoms_A": [["Co", 5.028, 4.919, 7.611], ["Si", 5.859, 2.736, 7.585], ["Si", 7.223, 4.991, 8.187], ["Co", 3.704, 2.753, 8.466], ["Co", 5.949, 3.693, 9.729], ["Si", 5.059, 5.836, 9.742], ["Si", 3.697, 3.663, 10.558], ["Co", 7.18, 5.903, 10.619], ["Co", 5.024, 4.981, 11.892], ["Si", 5.885, 2.836, 11.961], ["Si", 7.265, 5.031, 12.764], ["Co", 3.743, 2.787, 12.809], ["Co", 5.954, 3.716, 14.091], ["Si", 5.067, 5.86, 14.154], ["Si", 3.702, 3.647, 14.955], ["Co", 7.206, 5.897, 15.029], ["Co", 5.03, 4.955, 16.252], ["Si", 5.883, 2.835, 16.445], ["Si", 7.25, 4.935, 17.151], ["Co", 3.714, 2.756, 17.196], ["H", 2.994, 1.736, 18.312]], "their_moments_muB": [0.83, -0.03, -0.01, 0.26, 0.48, -0.01, -0.01, 0.28, -0.01, 0.0, 0.0, -0.3, 0.12, -0.02, 0.0, 0.3, 0.35, -0.01, -0.01, 1.15, 0.0]}, "notes_on_the_results": {"doubts": ["It has moments in r²SCAN, unlike the bulk in these runs. r²SCAN tends to overestimate a metal's moments, so they may be too large or spurious.", "The methods differ by over half on the largest moment, which is part of their spread."]}, "run_times": ["r²SCAN relaxation of a bulk crystal, in VASP, 2 runs (8 atoms): 38 to 70 s each on 16 vCPUs (AMD EPYC).", "r²SCAN bands of a bulk crystal, in VASP (8 atoms): 986 s on 32 vCPUs (Intel Xeon).", "PBEsol relaxation of a bulk crystal, in VASP, 2 runs (8 atoms): 15 to 37 s each on 16 vCPUs (AMD EPYC).", "PBEsol bands of a bulk crystal, in VASP (8 atoms): 560 s on 32 vCPUs (AMD EPYC).", "RPBE relaxation of a bulk crystal, in VASP, 2 runs (8 atoms): 25 to 71 s each on 16 vCPUs (AMD EPYC).", "RPBE bands of a bulk crystal, in VASP (8 atoms): 476 s on 32 vCPUs (Intel Xeon).", "PBEsol bands with spin–orbit coupling of a bulk crystal, in VASP (8 atoms): 2,521 s on 32 vCPUs (AMD EPYC).", "PBEsol relaxation of a film, in VASP, 10 runs (20 to 21 atoms): 236 to 2,453 s each on 16 vCPUs (AMD EPYC, Intel Xeon).", "r²SCAN relaxation of a film, in VASP, 6 runs (20 to 21 atoms): 702 to 4,889 s each on 16 vCPUs (AMD EPYC, Intel Xeon).", "r²SCAN single point of a film, in VASP, 9 runs (20 to 21 atoms): 1,533 to 3,416 s each on 16 vCPUs (AMD EPYC, Intel Xeon).", "r²SCAN relaxation of a film, in VASP, which ended unfinished, 4 runs (20 to 21 atoms): 2,350 to 10,483 s each on 16 vCPUs (AMD EPYC, Intel Xeon).", "r²SCAN bands of a film, in VASP, 2 runs (20 to 21 atoms): 8,274 to 9,127 s each on 16 vCPUs (AMD EPYC).", "r²SCAN single point of a bulk crystal, in VASP (8 atoms): 175 s on 16 vCPUs (AMD EPYC).", "PBEsol bands of a film, in VASP, 2 runs (20 to 21 atoms): 2,945 to 7,475 s each on 16 vCPUs (AMD EPYC, Intel Xeon).", "PBEsol single point of a film, in VASP, 3 runs (20 to 21 atoms): 901 to 1,836 s each on 16 vCPUs (AMD EPYC, Intel Xeon).", "PBEsol single point of a bulk crystal, in VASP (8 atoms): 135 s on 16 vCPUs (Intel Xeon).", "RPBE bands of a film, in VASP, 2 runs (20 to 21 atoms): 3,119 to 5,913 s each on 16 vCPUs (AMD EPYC, Intel Xeon).", "RPBE single point of a film, in VASP, 3 runs (20 to 21 atoms): 784 to 1,931 s each on 16 vCPUs (AMD EPYC, Intel Xeon).", "RPBE single point of a bulk crystal, in VASP (8 atoms): 84 s on 16 vCPUs (AMD EPYC).", "PBEsol bands with spin–orbit coupling of a film, in VASP (20 atoms): 4,112 s on 16 vCPUs (AMD EPYC).", "PBEsol relaxation of a film, in VASP, which ended unfinished (21 atoms): 3,381 s on 16 vCPUs (AMD EPYC).", "r²SCAN relaxation of a molecule, in VASP, 2 runs (2 atoms): 26 to 31 s each on 16 vCPUs (AMD EPYC).", "r²SCAN single point of a molecule, in VASP (2 atoms): 12 s on 16 vCPUs (AMD EPYC).", "PBEsol relaxation of a molecule, in VASP, 2 runs (2 atoms): 6 to 11 s each on 16 vCPUs (AMD EPYC, Intel Xeon).", "PBEsol single point of a molecule, in VASP (2 atoms): 7 s on 16 vCPUs (AMD EPYC).", "RPBE relaxation of a molecule, in VASP, 2 runs (2 atoms): 6 to 25 s each on 16 vCPUs (AMD EPYC).", "RPBE single point of a molecule, in VASP (2 atoms): 8 s on 16 vCPUs (AMD EPYC)."]}